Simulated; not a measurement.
{"formula": "Sb8Se9S3", "space_group": "P-1", "property": "orbital make-up of the electronic states", "method": {"name": "r²SCAN+rVV10, with Löwdin's projections of the states", "program": "our DFT code", "known_error": "In our tests on 61 crystals, our DFT code and VASP agreed within 0.05 eV on a centre and 1 point on a share nine times in ten, but another choice of orbitals often changes a share by 10 to 60% of itself, and typically moves a centre by 0.1 eV, or by 0.3 for an early metal's d and 0.7 for a metal's p."}, "notes": ["Our DFT code projects the states on free atoms' orbitals, made orthogonal by Löwdin's method, and our own script averages over energy, so counts and shares are approximate.", "A shell's centre is the mean energy of the middle 80% of its filled states, over all its element's atoms, and its marks are the means around their 10% and 90% points. Its count includes its share of the bonds, so a formally empty shell has one too.", "Energies are from the valence-band top, and states are counted down to −17 eV. A shell may have gaps between its marks, so its centre is a mean and needn't be a level. Weight in a distant band can pull a mark far out, and the centre too.", "The shares of the highest filled and the lowest empty state are means over any states that are degenerate with them. Those within 0.3 eV can differ, since a flatter band nearby can outweigh that state.", "The rest of the states lies in shells that aren't named, such as most elements' outer s, or in no orbital, as between the atoms.", "These states are calculated without spin–orbit coupling, which would split Sb 5p and Se 4p.", "The remaining notes are on the crystal's structure and ground state.", "Without spin–orbit coupling, a narrow gap in r²SCAN+rVV10 of a compound of Sb, Te, Hg or Tl can be too wide as well as too narrow."], "structure": {"cell": {"a": 7.898, "b": 11.54, "c": 12.559, "alpha": 90.37, "beta": 108.2, "gamma": 90.02}, "sites": [["Sb", "2i", 0.0493, 0.0288, 0.3581], ["Sb", "2i", 0.1053, 0.171, 0.9699], ["Sb", "2i", 0.1381, 0.6721, 0.5292], ["Sb", "2i", 0.1985, 0.5413, 0.1464], ["Sb", "2i", 0.3139, 0.4683, 0.8601], ["Sb", "2i", 0.3562, 0.3255, 0.4668], ["Sb", "2i", 0.3852, 0.8298, 0.0282], ["Sb", "2i", 0.4452, 0.9642, 0.6465], ["Se", "2i", 0.0241, 0.306, 0.7915], ["Se", "2i", 0.0596, 0.4459, 0.3689], ["Se", "2i", 0.098, 0.6306, 0.9469], ["Se", "2i", 0.2277, 0.8086, 0.7103], ["Se", "2i", 0.2669, 0.1867, 0.2876], ["Se", "2i", 0.3109, 0.0521, 0.8715], ["Se", "2i", 0.3503, 0.8682, 0.4486], ["Se", "2i", 0.4382, 0.5566, 0.6272], ["Se", "2i", 0.4806, 0.6962, 0.2111], ["S", "2i", 0.1478, 0.1194, 0.5452], ["S", "2i", 0.1834, 0.9383, 0.1169], ["S", "2i", 0.3996, 0.382, 0.0477]], "relaxed_in": "r²SCAN+rVV10", "starting_structure": "an ordered model of a disordered alloy, made by putting other elements into a structure from the Materials Project or the Crystallography Open Database and relaxing it with the learned potential PET-OMat"}, "values": {"filled_shells": {"Sb 5s": {"electrons_per_atom": 1.9, "centre_eV": -8.28, "lower_mark_eV": -12.8, "upper_mark_eV": -1.4}, "Sb 5p": {"electrons_per_atom": 2.5, "centre_eV": null, "lower_mark_eV": null, "upper_mark_eV": -1.5}, "Se 4p": {"electrons_per_atom": 4.5, "centre_eV": -2.47, "lower_mark_eV": -5.9, "upper_mark_eV": -0.5}, "S 3p": {"electrons_per_atom": 4.6, "centre_eV": -2.7, "lower_mark_eV": -6.1, "upper_mark_eV": -0.8}}, "shares_within_0.3_eV_of_the_valence_band_top_percent": {"Se 4p": 67, "Sb 5s": 13, "S 3p": 10, "Sb 5p": 8, "the rest": 2}, "shares_within_0.3_eV_of_the_conduction_band_bottom_percent": {"Sb 5p": 60, "Se 4p": 16, "S 3p": 5, "Sb 5s": 4, "the rest": 16}, "shares_of_the_highest_filled_state_percent": {"Se 4p": 69, "Sb 5s": 14, "S 3p": 8, "Sb 5p": 7, "the rest": 3}, "shares_of_the_lowest_empty_state_percent": {"Sb 5p": 60, "Se 4p": 12, "S 3p": 6, "Sb 5s": 4, "the rest": 18}}, "ground_state": {"method": "r²SCAN+rVV10", "program": "our DFT code", "energy_above_hull_meV_per_atom": 3, "magnetic_order": "none"}, "notes_on_the_results": {"notes": ["Part of Sb 5p lies far down, among the s bands, which pull its lower mark down to −11.2 eV, and can pull its centre too, which comes out at −4.02 eV, so neither is given as a value."]}, "run_times": {"this_property": ["Our DFT code, r²SCAN+rVV10 single point with density of states (40 atoms, 36 k-points, 200-point k-mesh for the density of states): 16 min on 16 vCPUs (AMD EPYC)."]}}